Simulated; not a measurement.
{"reaction": "Nb(NtBu)(OiPr)3 → Nb(NtBu)(OiPr)2 + OiPr", "what": "Loss of OiPr from (tert-butylimido)triisopropoxoniobium as a radical, in the gas", "ligands": {"NtBu": "tert-butylimido", "OiPr": "isopropoxo"}, "about": "Each species is calculated as one uncharged molecule in vacuum, in its lowest form found, whatever its form in a real solid, liquid or vapour. Molecules are chosen to fill series, and some have never been made.", "series": ["Loss of OiPr from M(NtBu)(OiPr)3 as a radical, in the gas", "Loss of X from Nb(NtBu)X3 as a radical, in the gas"], "method": {"program": "The DFT code, in Gaussian basis sets, with all electrons and scalar relativity (X2C).", "structures": "Shapes, conformers and spins were searched with the learned potential OrbMol-v2. The lowest few of each spin were then relaxed in PBE0-D3(BJ), which also gave the harmonic vibrations. That used x2c-TZVPPall on C and H, and the energies' basis on other atoms.", "energies": "Single points on those structures, each with a search for lower electronic states, in x2c-TZVPPall (quadruple zeta from K on) with added diffuse functions, and with no counterpoise correction. Open shells are unrestricted, and so is a singlet where that lowers it. Each species has the spin that is lowest in ωB97M-V, which is the main method. ωB97M(2) is a double hybrid. Its second-order term can fail badly for a partly filled d shell, above all in the first row.", "thermal_terms": "An ideal gas at 1 bar, of rigid rotors with PBE0-D3(BJ)'s unscaled harmonic vibrations. The entropy of modes under about 100 cm⁻¹ is damped by Grimme's formula. Only one conformer counts, so entropies and free energies of floppy molecules are rough. All the methods share these terms, and the spin–orbit shift.", "charges_and_bond_orders": "Intrinsic charges and spin populations come from the DFT code's own form of intrinsic atomic orbitals, and bond orders are Wiberg–Mayer indices in similar orbitals.", "spin_orbit_coupling": "Its shift is that of self-consistent two-component PBE0, in a triple-zeta basis with spin–orbit core potentials on heavy atoms. A light degenerate radical has its first-order lowering instead, and a free F, Cl or Br atom has its hydride's shift plus that lowering (an atom's from the DFT code's built-in PBE atom)."}, "check_against_measurements": "This reaction counts as unchecked, as the check had too few cases like it. On 30 measured transition metals' bond enthalpies (nearly all to F, Cl or methyl, and none of them to Zr or Hf), ωB97M-V is off by a mean of 18 kJ/mol (4.8%), and passes the marks that were set beforehand.", "check_of_the_search": "Of 139 random reactions that were searched again, with 2.5 times the effort and other random starts, 0 of 263 species and 2 of 32 saddles came out over 4 kJ/mol lower. The largest fall in a barrier was 41 kJ/mol (13%). The reaction enthalpies moved by a mean of 0.1 kJ/mol (0.04%). That leaves out 1 whose repeat hadn't ended.", "products_less_reactants": {"enthalpy_at_298_K_kJ_per_mol": {"ωB97M-V": 451.0, "PBE0-D3(BJ)": 440.9, "r²SCAN-D4": 439.7, "ωB97M(2)": 457.6}, "agreement": "The 4 values agree on its sign. They span 18 kJ/mol, or 4% of ωB97M-V's.", "its_parts_kJ_per_mol": {"ωB97M-V electronic energy": 462.0, "spin–orbit shift": -0.1, "PBE0-D3(BJ) zero-point energy": -12.3, "heating to 298 K": 1.4}, "PBE0-D3(BJ)_entropy_at_298_K_J_per_mol_K": 225, "ωB97M-V_Gibbs_energy_at_1_bar_kJ_per_mol": {"298 K": 384, "500 K": 336, "700 K": 290}, "D3(BJ)_dispersion's_part_of_PBE0's_value_kJ_per_mol": 27.6}, "the_broken_bond_in_PBE0-D3(BJ)": {"ligand": "OiPr", "distances_Å": {"Nb–O": 1.897}, "bond_order": 0.91, "relaxed_force_constant_N_per_m": 359, "ligand's_intrinsic_charge_e": -0.37, "ligand's_Bader_charge_e": -0.6, "electronic_energy_to_part_the_unrelaxed_fragments_kJ_per_mol": 475, "their_relaxation_afterwards_kJ_per_mol": {"the rest": -18, "the ligand": -5}}, "ceilings_on_the_rate": {"method": "A rough ceiling, as no path was searched: the equilibrium constant, times the rate at which the two products would rejoin if every collision of hard spheres 5 Å across did so, and at most kT/h. A barrier to rejoining, a change of spin or the need to line up makes the real rate lower, perhaps by powers of ten. It's the forward rate alone, in the high-pressure limit, so a small molecule at a reactor's pressure can be far slower, and a surface far faster. The rates aren't checked against measurements, and an error of 10 kJ/mol changes one 8-fold at 300 °C. The methods share their entropies, whose error can be tenfold too, and isn't in the spread.", "200 °C": {"log10_of_the_rate_per_s": {"ωB97M-V": -28.1, "PBE0-D3(BJ)": -27.0, "r²SCAN-D4": -26.9, "ωB97M(2)": -28.8}, "spread_across_methods_in_powers_of_ten": 2.0, "in_ωB97M-V": {"set_by": "the products' parting", "ΔH_kJ_per_mol": 449, "log10_of_the_prefactor_of_exp(−ΔH/RT)_per_s": 21.5}}, "300 °C": {"log10_of_the_rate_per_s": {"ωB97M-V": -19.4, "PBE0-D3(BJ)": -18.5, "r²SCAN-D4": -18.4, "ωB97M(2)": -20.0}, "spread_across_methods_in_powers_of_ten": 1.6, "in_ωB97M-V": {"set_by": "the products' parting", "ΔH_kJ_per_mol": 448, "log10_of_the_prefactor_of_exp(−ΔH/RT)_per_s": 21.4}}, "400 °C": {"log10_of_the_rate_per_s": {"ωB97M-V": -13.3, "PBE0-D3(BJ)": -12.5, "r²SCAN-D4": -12.4, "ωB97M(2)": -13.8}, "spread_across_methods_in_powers_of_ten": 1.4, "in_ωB97M-V": {"set_by": "the products' parting", "ΔH_kJ_per_mol": 447, "log10_of_the_prefactor_of_exp(−ΔH/RT)_per_s": 21.4}}}, "species": [{"species": "Nb(NtBu)(OiPr)3", "name": "(tert-butylimido)triisopropoxoniobium", "formula": "C13H30NNbO3", "spin": "singlet", "starts_relaxed": {"by the learned potential": 80, "by DFT, until clearly higher": 2}, "in_PBE0-D3(BJ)": {"bonds_to_the_centre": [{"ligand": "NtBu", "count": 1, "distances_Å": {"Nb–N": 1.758}, "bond_order": 1.99, "relaxed_force_constant_N_per_m": 700, "ligand's_intrinsic_charge_e": -0.44}, {"ligand": "OiPr", "count": 3, "distances_Å": {"Nb–O": 1.897}, "bond_order": 0.91, "relaxed_force_constant_N_per_m": 359, "ligand's_intrinsic_charge_e": -0.37}], "angles_degrees": {"N–Nb–O": [110], "O–Nb–O": [109]}, "centre's_charge_e": {"intrinsic": 1.56, "Bader": 2.61}, "dipole_moment_D": 1.57, "highest_filled_level_eV": -6.95, "orbital_gap_eV": 6.71, "zero_point_energy_kJ_per_mol": 1106.8, "entropy_at_298_K_J_per_mol_K": 686, "strongest_harmonic_infrared_bands_[cm⁻¹,km/mol]": [[578, 220], [1023, 442], [1169, 744], [1324, 205], [3132, 355]], "atoms_Å": "Nb 0.000 0.000 0.000; C 0.190 3.948 0.371; C -0.641 2.916 1.132; C -0.289 2.971 2.618; C -2.127 3.216 0.946; N -0.353 1.605 0.624; H 0.012 4.952 0.764; H 1.254 3.725 0.462; H -0.071 3.944 -0.689; H -0.846 2.213 3.171; H -0.531 3.951 3.035; H 0.776 2.789 2.767; H -2.403 3.143 -0.107; H -2.735 2.506 1.509; H -2.364 4.224 1.297; C -2.607 -0.737 2.492; C -2.678 -1.249 1.067; C -3.694 -0.493 0.232; O -1.411 -1.183 0.458; H -1.867 -1.301 3.064; H -2.314 0.315 2.496; H -3.574 -0.831 2.989; H -2.956 -2.310 1.087; H -3.715 -0.885 -0.786; H -4.694 -0.583 0.659; H -3.429 0.566 0.189; C 1.398 1.854 -2.928; C 0.179 0.955 -2.989; C -1.116 1.740 -3.045; O 0.172 0.078 -1.888; H 1.449 2.501 -3.806; H 1.355 2.484 -2.036; H 2.310 1.257 -2.884; H 0.249 0.325 -3.884; H -1.213 2.363 -2.153; H -1.971 1.064 -3.086; H -1.142 2.386 -3.925; C 2.063 -0.340 3.090; C 2.631 -0.323 1.685; C 3.279 1.002 1.338; O 1.621 -0.633 0.755; H 2.846 -0.159 3.830; H 1.603 -1.306 3.303; H 1.302 0.436 3.195; H 3.384 -1.117 1.599; H 4.097 1.227 2.025; H 3.675 0.980 0.322; H 2.540 1.804 1.402"}}, {"species": "Nb(NtBu)(OiPr)2", "name": "(tert-butylimido)diisopropoxoniobium", "formula": "C10H23NNbO2", "spin": "doublet", "⟨S²⟩_in_ωB97M-V": 0.754, "starts_relaxed": {"by the learned potential": 68, "by DFT, until clearly higher": 2}, "in_PBE0-D3(BJ)": {"bonds_to_the_centre": [{"ligand": "NtBu", "count": 1, "distances_Å": {"Nb–N": 1.754}, "bond_order": 2.06, "relaxed_force_constant_N_per_m": 685, "ligand's_intrinsic_charge_e": -0.42}, {"ligand": "OiPr", "count": 2, "distances_Å": {"Nb–O": 1.896}, "bond_order": 0.93, "relaxed_force_constant_N_per_m": 361, "ligand's_intrinsic_charge_e": -0.38}], "angles_degrees": {"N–Nb–O": [115], "O–Nb–O": [123]}, "centre's_charge_e": {"intrinsic": 1.18, "Bader": 2.06}, "centre's_intrinsic_spin_population": 1.09, "dipole_moment_D": 0.79, "highest_filled_level_eV": -5.12, "orbital_gap_eV": 3.64, "zero_point_energy_kJ_per_mol": 846.5, "entropy_at_298_K_J_per_mol_K": 611, "strongest_harmonic_infrared_bands_[cm⁻¹,km/mol]": [[1027, 292], [1169, 473], [1318, 215], [3045, 130], [3130, 320]], "atoms_Å": "Nb 0.000 0.000 0.000; C -2.652 -1.262 2.680; C -1.824 0.021 2.610; C -2.749 1.229 2.469; C -0.974 0.160 3.872; N -0.953 -0.033 1.472; H -3.263 -1.367 1.783; H -3.313 -1.252 3.550; H -1.996 -2.131 2.753; H -3.434 1.294 3.318; H -3.337 1.150 1.553; H -2.166 2.150 2.423; H -0.374 1.070 3.828; H -0.297 -0.690 3.968; H -1.608 0.203 4.762; C -1.619 -3.313 -0.860; C -1.540 -2.123 -1.794; C -2.871 -1.411 -1.928; O -0.561 -1.218 -1.340; H -2.342 -4.045 -1.225; H -0.646 -3.800 -0.778; H -1.926 -2.985 0.135; H -1.219 -2.466 -2.786; H -3.201 -1.053 -0.950; H -3.633 -2.084 -2.327; H -2.783 -0.553 -2.597; C 1.174 3.247 1.394; C 0.885 3.046 -0.080; C -0.398 3.731 -0.509; O 0.807 1.673 -0.379; H 1.276 4.308 1.629; H 2.097 2.739 1.676; H 0.358 2.834 1.992; H 1.718 3.451 -0.667; H -1.240 3.336 0.064; H -0.337 4.808 -0.339; H -0.589 3.557 -1.569"}}, {"species": "OiPr", "name": "isopropoxyl radical", "formula": "C3H7O", "smiles": "CC(C)[O]", "spin": "doublet", "⟨S²⟩_in_ωB97M-V": 0.754}], "run_times": ["search over shapes, conformers and spins, with the learned potential OrbMol-v2, 3 runs (11 to 48 atoms): 14 to 701 s each on 4 vCPUs (AMD EPYC, Intel Xeon).", "PBE0-D3(BJ) relaxations and vibrations, in the DFT code (48 atoms): 983 s on 32 vCPUs (Intel Xeon).", "single points in four functionals, with PBE0's charges and bond orders, in the DFT code (48 atoms): 333 s on 32 vCPUs (AMD EPYC).", "PBE0-D3(BJ) relaxations and vibrations, in the DFT code (37 atoms): 1,769 s on 16 vCPUs (Intel Xeon).", "single points in four functionals, with PBE0's charges and bond orders, in the DFT code (37 atoms): 443 s on 16 vCPUs (AMD EPYC).", "PBE0-D3(BJ) relaxations and vibrations, in the DFT code (11 atoms): 35 s on 4 vCPUs (AMD EPYC).", "single points in four functionals, with PBE0's charges and bond orders, in the DFT code (11 atoms): 49 s on 4 vCPUs (AMD EPYC).", "PBE0 single points without and with spin–orbit coupling, in the DFT code, 2 runs (37 to 48 atoms): 78 to 277 s each on 16 vCPUs (AMD EPYC).", "PBE0 single points without and with spin–orbit coupling, in the DFT code (11 atoms): 33 s on 4 vCPUs (AMD EPYC).", "PBE0-D3(BJ) single points of the two unrelaxed fragments, in the DFT code (37 atoms): 37 s on 16 vCPUs (AMD EPYC)."]}